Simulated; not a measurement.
{"series": "Capture at the (-1/-2) level of C_N in β-Si₃N₄, alone and with a neighbouring defect", "what_changes": "the neighbour", "about": "These values are gathered from the members' own records, and the series may have further members that aren't given here. A pair of members is compared in the methods that have both. The methods disagree on it if two put it in opposite orders, each by more than any stated margin, and it's otherwise too close to tell if one is within that margin. Signs are counted likewise. A percentage is null where the mean size is within the margin. Agreement between methods doesn't show that they're right.", "quantities": [{"quantity": "the level above the valence band, in eV", "methods_and_checks": ["DFT, in supercells of 120 to 224 sites, with the screened hybrid HSE06, r²SCAN with 1/ε∞ of exact exchange (DD-r²SCAN), the middle-range hybrid HISS and plain r²SCAN. Each has its own band edges and its own curves, along the line between the two charges' minima. A small v is a vacancy. HSE06's levels passed their lab check, missing 55 measured ones, mostly in Si, Ge and GaN, by 0.13 eV on average (10% of the gap), while HISS's and r²SCAN's failed it. HSE06's differences within a host missed by 0.14 eV, nearly their own mean size, its only three in oxides were about 0.4 eV too shallow, and no gate oxide or silicon nitride was checked."], "members": [{"member": "B_Si–C_N", "note": "It lies on site 2 of N's 2 kinds (3 Si at a mean 1.74 Å in the crystal). Its own record has further notes.", "HSE06": 3.08, "DD-r²SCAN": 3.76, "HISS": 3.72, "r²SCAN": 2.51}, {"member": "C_N–C_N", "note": "It lies on site 2 of N's 2 kinds (3 Si at a mean 1.74 Å in the crystal) and site 2 of N's 2 kinds (3 Si at a mean 1.74 Å in the crystal). -1 is never the stable charge. Its own record has further notes.", "HSE06": 2.8, "DD-r²SCAN": 3.36, "HISS": 3.28, "r²SCAN": 2.27}, {"member": "C_N–C_Si", "note": "It lies on site 2 of N's 2 kinds (3 Si at a mean 1.74 Å in the crystal). -2 is never the stable charge. Its own record has further notes.", "HSE06": 4.8, "DD-r²SCAN": 5.16, "HISS": 5.22, "r²SCAN": 4.04}, {"member": "C_N–O_i", "note": "It lies on site 2 of N's 2 kinds (3 Si at a mean 1.74 Å in the crystal). -2 is never the stable charge. Its own record has further notes.", "HSE06": 4.91, "DD-r²SCAN": 5.27, "HISS": 5.43, "r²SCAN": 4.0}, {"member": "Al_Si–C_N", "note": "It lies on site 2 of N's 2 kinds (3 Si at a mean 1.74 Å in the crystal). Its own record has further notes.", "HSE06": 2.97, "DD-r²SCAN": 3.63, "HISS": 3.6, "r²SCAN": 2.39}, {"member": "C_N–Ti_Si", "note": "It lies on site 2 of N's 2 kinds (3 Si at a mean 1.74 Å in the crystal). Its own record has further notes.", "HSE06": 4.8, "DD-r²SCAN": 5.3, "HISS": 5.14, "r²SCAN": 4.3}, {"member": "C_N–Hf_Si", "note": "It lies on site 2 of N's 2 kinds (3 Si at a mean 1.74 Å in the crystal). Its own record has further notes.", "HSE06": 5.35, "DD-r²SCAN": 5.93, "HISS": 5.98, "r²SCAN": 4.69}], "agreement": {"margin": 0.03, "all methods": {"on_each_member's_sign": {"agree": 7, "disagree": 0}, "on_each_pair's_order": {"agree": 18, "disagree": 3}}, "DD-r²SCAN against HSE06": {"on_each_member's_sign": {"agree": 7, "disagree": 0}, "on_each_pair's_order": {"agree": 19, "disagree": 0, "too_close_to_tell": 2}, "mean_difference": 0.529, "mean_absolute_difference_as_percent_of_the_mean_size": 12.9, "mean_absolute_difference_in_changes_between_members_as_percent_of_their_mean_size": 12.4}, "HISS against HSE06": {"on_each_member's_sign": {"agree": 7, "disagree": 0}, "on_each_pair's_order": {"agree": 20, "disagree": 0, "too_close_to_tell": 1}, "mean_difference": 0.523, "mean_absolute_difference_as_percent_of_the_mean_size": 12.7, "mean_absolute_difference_in_changes_between_members_as_percent_of_their_mean_size": 11.1}, "r²SCAN against HSE06": {"on_each_member's_sign": {"agree": 7, "disagree": 0}, "on_each_pair's_order": {"agree": 18, "disagree": 2, "too_close_to_tell": 1}, "mean_difference": -0.644, "mean_absolute_difference_as_percent_of_the_mean_size": 15.7, "mean_absolute_difference_in_changes_between_members_as_percent_of_their_mean_size": 13.4}}}, {"quantity": "the mean of the two charges' relaxation energies, in eV", "methods_and_checks": ["DFT, in supercells of 120 to 224 sites, with the screened hybrid HSE06, r²SCAN with 1/ε∞ of exact exchange (DD-r²SCAN), the middle-range hybrid HISS and plain r²SCAN. Each has its own band edges and its own curves, along the line between the two charges' minima. A small v is a vacancy. These missed their lab check: 20 in HSE06, mostly in GaN, were too large by 0.17 eV on average (53% of their mean), as an offset and not a factor, though changes within a host were good to 28%."], "members": [{"member": "B_Si–C_N", "note": "It lies on site 2 of N's 2 kinds (3 Si at a mean 1.74 Å in the crystal). Its own record has further notes.", "HSE06": 0.8, "DD-r²SCAN": 0.82, "HISS": 0.84, "r²SCAN": 0.76}, {"member": "C_N–C_N", "note": "It lies on site 2 of N's 2 kinds (3 Si at a mean 1.74 Å in the crystal) and site 2 of N's 2 kinds (3 Si at a mean 1.74 Å in the crystal). -1 is never the stable charge. Its own record has further notes.", "HSE06": 0.68, "DD-r²SCAN": 0.73, "HISS": 0.77, "r²SCAN": 0.64}, {"member": "C_N–C_Si", "note": "It lies on site 2 of N's 2 kinds (3 Si at a mean 1.74 Å in the crystal). -2 is never the stable charge. Its own record has further notes. HSE06's, DD-r²SCAN's, HISS's and r²SCAN's rest on an extended curve.", "DD-r²SCAN": 1.67, "HISS": 1.77, "r²SCAN": 1.37}, {"member": "C_N–O_i", "note": "It lies on site 2 of N's 2 kinds (3 Si at a mean 1.74 Å in the crystal). -2 is never the stable charge. Its own record has further notes. HSE06's, DD-r²SCAN's, HISS's and r²SCAN's rest on an extended curve.", "HSE06": 3.03, "DD-r²SCAN": 3.26, "HISS": 3.38, "r²SCAN": 2.88}, {"member": "Al_Si–C_N", "note": "It lies on site 2 of N's 2 kinds (3 Si at a mean 1.74 Å in the crystal). Its own record has further notes.", "HSE06": 0.8, "DD-r²SCAN": 0.83, "HISS": 0.85, "r²SCAN": 0.77}, {"member": "C_N–Ti_Si", "note": "It lies on site 2 of N's 2 kinds (3 Si at a mean 1.74 Å in the crystal). Its own record has further notes.", "HSE06": 0.71, "DD-r²SCAN": 0.74, "HISS": 0.77, "r²SCAN": 0.7}, {"member": "C_N–Hf_Si", "note": "It lies on site 2 of N's 2 kinds (3 Si at a mean 1.74 Å in the crystal). Its own record has further notes.", "HSE06": 1.02, "r²SCAN": 1.04}]}, {"quantity": "the classical barrier to capturing an electron, in eV, where the level is in the gap and the curves give one under 2.5", "methods_and_checks": ["DFT, in supercells of 120 to 224 sites, with the screened hybrid HSE06, r²SCAN with 1/ε∞ of exact exchange (DD-r²SCAN), the middle-range hybrid HISS and plain r²SCAN. Each has its own band edges and its own curves, along the line between the two charges' minima. A small v is a vacancy. These missed their lab check: half of 16 in HSE06 were 0.12 to 2.3 eV where the measured activation energy is under 0.09, so a high one doesn't show that the real capture is slow."], "members": [{"member": "B_Si–C_N", "note": "It lies on site 2 of N's 2 kinds (3 Si at a mean 1.74 Å in the crystal). Its own record has further notes."}, {"member": "C_N–C_N", "note": "It lies on site 2 of N's 2 kinds (3 Si at a mean 1.74 Å in the crystal) and site 2 of N's 2 kinds (3 Si at a mean 1.74 Å in the crystal). -1 is never the stable charge. Its own record has further notes."}, {"member": "C_N–C_Si", "note": "It lies on site 2 of N's 2 kinds (3 Si at a mean 1.74 Å in the crystal). -2 is never the stable charge. Its own record has further notes. HSE06's and DD-r²SCAN's rest on an extended curve.", "DD-r²SCAN": 0.07}, {"member": "C_N–O_i", "note": "It lies on site 2 of N's 2 kinds (3 Si at a mean 1.74 Å in the crystal). -2 is never the stable charge. Its own record has further notes. HSE06's, DD-r²SCAN's, HISS's and r²SCAN's rest on an extended curve."}, {"member": "Al_Si–C_N", "note": "It lies on site 2 of N's 2 kinds (3 Si at a mean 1.74 Å in the crystal). Its own record has further notes."}, {"member": "C_N–Ti_Si", "note": "It lies on site 2 of N's 2 kinds (3 Si at a mean 1.74 Å in the crystal). Its own record has further notes.", "HSE06": 0.03, "r²SCAN": 0.0}, {"member": "C_N–Hf_Si", "note": "It lies on site 2 of N's 2 kinds (3 Si at a mean 1.74 Å in the crystal). Its own record has further notes.", "HSE06": 0.08, "DD-r²SCAN": 0.0, "HISS": 0.03}]}, {"quantity": "the classical barrier to capturing a hole, in eV, where the level is in the gap and the curves give one under 2.5", "methods_and_checks": ["DFT, in supercells of 120 to 224 sites, with the screened hybrid HSE06, r²SCAN with 1/ε∞ of exact exchange (DD-r²SCAN), the middle-range hybrid HISS and plain r²SCAN. Each has its own band edges and its own curves, along the line between the two charges' minima. A small v is a vacancy. These missed their lab check: half of 16 in HSE06 were 0.12 to 2.3 eV where the measured activation energy is under 0.09, so a high one doesn't show that the real capture is slow."], "members": [{"member": "B_Si–C_N", "note": "It lies on site 2 of N's 2 kinds (3 Si at a mean 1.74 Å in the crystal). Its own record has further notes. HSE06's and r²SCAN's rest on an extended curve."}, {"member": "C_N–C_N", "note": "It lies on site 2 of N's 2 kinds (3 Si at a mean 1.74 Å in the crystal) and site 2 of N's 2 kinds (3 Si at a mean 1.74 Å in the crystal). -1 is never the stable charge. Its own record has further notes. HSE06's and r²SCAN's rest on an extended curve."}, {"member": "C_N–C_Si", "note": "It lies on site 2 of N's 2 kinds (3 Si at a mean 1.74 Å in the crystal). -2 is never the stable charge. Its own record has further notes. HSE06's is over 2.5."}, {"member": "C_N–O_i", "note": "It lies on site 2 of N's 2 kinds (3 Si at a mean 1.74 Å in the crystal). -2 is never the stable charge. Its own record has further notes."}, {"member": "Al_Si–C_N", "note": "It lies on site 2 of N's 2 kinds (3 Si at a mean 1.74 Å in the crystal). Its own record has further notes. HSE06's, HISS's and r²SCAN's rest on an extended curve."}, {"member": "C_N–Ti_Si", "note": "It lies on site 2 of N's 2 kinds (3 Si at a mean 1.74 Å in the crystal). Its own record has further notes. HSE06's is over 2.5."}, {"member": "C_N–Hf_Si", "note": "It lies on site 2 of N's 2 kinds (3 Si at a mean 1.74 Å in the crystal). Its own record has further notes. HSE06's is over 2.5."}]}]}